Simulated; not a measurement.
{"formula": "In(TeO3)Br", "space_group": "P2_1/c", "property": "dielectric response", "method": {"name": "r²SCAN perturbation theory for the field, and r²SCAN+rVV10 finite displacements for the vibrations, at 0 K", "program": "dft", "known_error": "In our tests against measurements, in r²SCAN, electronic permittivities of main-group and closed-shell compounds were typically 4% too high (65 crystals), and static ones under 20 were 4% off (85, mostly measured at room temperature)."}, "notes": ["The indices and the reflectance, at normal incidence, hold well below the gap and above the vibrations, and the polarisability is by Clausius and Mossotti's relation. A single permittivity is a mean over directions, and the single index and the reflectance follow from the mean electronic permittivity. The principal indices are listed lowest first, and the birefringence is their spread.", "Tensors have x along a and y in the plane of a and b, and a Born tensor is that of the atom at its site's listed position, with a row for each direction of the field. An element's sites are numbered in the structure's order.", "The listed frequencies are harmonic, at Γ and transverse, with each degenerate set given once. Stability away from Γ wasn't calculated.", "The values leave out spin–orbit coupling.", "The remaining notes are on the crystal's structure and ground state.", "The gap in r²SCAN+rVV10 is typically 20 to 30% too narrow, by our tests."], "values": {"static_permittivity": 13.3, "electronic_permittivity": 4.37, "ionic_permittivity": 8.93, "refractive_index": 2.09, "principal_refractive_indices": [1.998, 2.039, 2.225], "birefringence": 0.227, "reflectance_below_the_gap": 0.124, "electronic_polarisability_Å3_per_formula_unit": 13.1, "static_permittivity_tensor": [[9.29, 0, -2.48], [0, 9.93, 0], [-2.48, 0, 20.7]], "electronic_permittivity_tensor": [[4.19, 0, -0.14], [0, 3.99, 0], [-0.14, 0, 4.92]], "born_charges_e": [{"site": "In", "mean": 3.68, "tensor": [[3.43, -0.15, -0.09], [-0.08, 3.82, 0.39], [-0.07, 0.47, 3.79]]}, {"site": "Te", "mean": 4.1, "tensor": [[3.32, -0.37, -0.51], [-0.12, 3.32, -0.04], [-0.53, -0.1, 5.67]]}, {"site": "Br", "mean": -1.25, "tensor": [[-1.5, 0.01, -0.04], [0.11, -0.69, 0.04], [-0.02, 0.02, -1.57]]}, {"site": "O1", "mean": -2.05, "tensor": [[-2.95, 0.11, -0.24], [0.52, -1.21, 0.12], [-0.27, 0.02, -1.98]]}, {"site": "O2", "mean": -2.26, "tensor": [[-1.15, 0.06, 0.16], [-0.24, -2.62, 0.36], [0.6, 0.77, -3.0]]}, {"site": "O3", "mean": -2.23, "tensor": [[-1.14, 0.4, 0.72], [-0.04, -2.62, -0.43], [0.29, -0.68, -2.93]]}], "infrared_active_frequencies_cm-1": [67, 69, 72, 82, 117, 121, 128, 129, 141, 148, 152, 155, 165, 170, 225, 225, 236, 239, 255, 288, 294, 303, 346, 375, 398, 475, 511, 620, 655, 671, 708, 734, 748], "permittivity_that_each_adds": [0.85, 0.0, 0.01, 2.67, 0.1, 0.0, 0.09, 0.0, 1.07, 0.0, 0.1, 0.09, 1.06, 0.0, 0.16, 0.04, 0.01, 0.0, 0.2, 0.3, 0.14, 0.87, 0.0, 0.18, 0.01, 0.21, 0.0, 0.12, 0.28, 0.23, 0.0, 0.0, 0.14], "other_optical_frequencies_cm-1": [48, 58, 64, 69, 74, 83, 84, 120, 122, 123, 135, 137, 143, 144, 161, 172, 183, 196, 198, 216, 258, 292, 299, 326, 338, 357, 407, 421, 466, 496, 591, 627, 651, 700, 737, 749], "highest_polar_longitudinal_frequency_cm-1": 796}, "structure": {"cell": {"a": 8.557, "b": 6.874, "c": 7.219, "beta": 103.05}, "sites": [["In", "4e", 0.1714, 0.2496, 0.2963], ["Te", "4e", 0.196, 0.7281, 0.5526], ["Br", "4e", 0.414, 0.2081, 0.6127], ["O", "4e", 0.0298, 0.2141, 0.5083], ["O", "4e", 0.1733, 0.5552, 0.7498], ["O", "4e", 0.176, 0.5544, 0.3444]], "relaxed_in": "r²SCAN+rVV10", "starting_structure": "a calculated one from the Materials Project"}, "ground_state": {"method": "r²SCAN+rVV10", "program": "dft", "energy_above_hull_meV_per_atom": 0, "magnetic_order": "none"}, "notes_on_the_results": {"notes": ["Light that passes straight through the layers has indices of 1.998 and 2.224, which differ by 0.226.", "For a field straight across the layers the static permittivity is 8.78. Of the 8.93 that the ions add to the mean permittivity, 2.67 comes from the vibration at 82 cm⁻¹ (kinetic energy 46% Br, 29% Te and 20% In), 1.07 from that at 141 cm⁻¹ (58% In, 22% O and 19% Te) and 1.06 from that at 165 cm⁻¹ (48% Br, 34% In and 16% O). The lowest vibration that adds 0.1 or more is at 67 cm⁻¹ (72% Br and 13% Te), and adds 0.85. The polar vibrations' mean frequency, weighted by what each adds and taken over inverse squares, is 110 cm⁻¹.", "The lowest optical vibration's kinetic energy is 33% Te, 32% Br and 27% In, and the highest one's 93% O.", "The structure's symmetry forbids piezoelectricity."]}, "run_times": {"this_property": ["r²SCAN+rVV10 finite-difference Γ-point phonons with their ground state (24 atoms, 24 k-points): 3.8 min on 16 vCPUs (AMD EPYC).", "r²SCAN DFPT permittivity and Born charges with their ground state (24 atoms, 24 k-points, further k-points of its own for the field's response): 32 s on 16 vCPUs (AMD EPYC).", "Together these used 70 vCPU-minutes."]}}